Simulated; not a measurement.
{"formula": "TlInP2S6", "space_group": "P-1", "property": "refractive index and optical absorption", "method": {"name": "r²SCAN+rVV10 by independent particles, moved to HSE06's gap, without excitons, local fields, phonons or spin–orbit coupling", "program": "dft", "known_error": "In our tests on 54 crystals with direct gaps over 1.2 eV, it missed the refractive index measured below the gap by 3% on average, while Abbe numbers were about a quarter too high, and absorption near the edge was often only half the measured."}, "notes": ["Local fields, which are strong in a molecule or a molecular ion, would lower the index most along its bonds, and can halve the birefringence. If p, d or f levels of Tl form a band edge, spin–orbit coupling mixes them, which can brighten a weak or forbidden transition, though not one that parity forbids, and can shrink the spread between polarisations.", "The onsets share the error of HSE06's gap. In our tests on 150 semiconductors to which it gave 1 to 4 eV, HSE06 missed the measured gap by 0.3 eV on average, and was up to about 1 eV too narrow in ionic ones.", "Coordinates of k are in the reciprocal axes of the conventional cell.", "The remaining notes are on the crystal's structure and ground state.", "The gap in r²SCAN+rVV10 is typically 20 to 30% too narrow, by our tests."], "values": {"refractive_index_at_long_wavelengths": 2.5, "electronic_permittivity": 6.27, "refractive_index_at_589_nm": 2.66, "refractive_index_at_589_nm_by_polarisation": {"at 23° from b": 2.47, "at 11° from a": 2.72, "at 30° from c": 2.8}, "birefringence_at_long_wavelengths": 0.272, "birefringence_at_589_nm": 0.33, "abbe_number": 12, "onset_of_direct_absorption_at_1_per_μm_eV": 3.03, "onset_above_band_gap_eV": 0.26, "onset_of_direct_absorption_at_10_per_μm_eV": 3.47, "direct_absorption_at_589_nm_per_μm": 0, "efficiency_of_an_ideal_solar_cell_0.5_μm_thick_by_direct_absorption_percent": 4.1}, "structure": {"cell": {"a": 6.166, "b": 7.329, "c": 11.646, "alpha": 101.45, "beta": 93.53, "gamma": 112.22}, "sites": [["Tl", "2i", 0.1981, 0.323, 0.0387], ["In", "2i", 0.2945, 0.0752, 0.5924], ["P", "2i", 0.0712, 0.6527, 0.2981], ["P", "2i", 0.202, 0.9483, 0.2457], ["S", "2i", 0.0441, 0.2791, 0.5398], ["S", "2i", 0.0834, 0.9779, 0.7698], ["S", "2i", 0.1861, 0.5497, 0.8255], ["S", "2i", 0.3245, 0.9136, 0.0939], ["S", "2i", 0.3564, 0.5805, 0.3188], ["S", "2i", 0.4622, 0.1468, 0.3866]], "relaxed_in": "r²SCAN+rVV10", "starting_structure": "a calculated one from the Open Quantum Materials Database"}, "ground_state": {"method": "r²SCAN+rVV10", "program": "dft", "energy_above_hull_meV_per_atom": 0, "magnetic_order": "none"}, "notes_on_the_results": {"notes": ["Every transition is moved up by 0.53 eV, which makes the least direct gap 2.93 eV, as in HSE06. The band gap in HSE06 is 2.77 eV, and without phonons nothing is absorbed between the two.", "The transition across r²SCAN+rVV10's least direct gap, at a point near k = (−0.5, 0.44, 0.33), is weak: its Kane energy 2|p|²/m is 0.24 eV, as a mean over polarisations. The first transition at that point whose mean Kane energy is 1 eV or more lies 0.77 eV higher.", "Some polarisation reaches 1 per μm at 2.94 eV, and at 3.14 eV all of them do, a spread of 0.20 eV. The first polarisation lies at 55° from a and the last at 47° from a, 81° apart.", "Up to 10 eV, the mean ε₂, smoothed by 0.1 eV, has a peak of 10 at 5.3 eV.", "Sunlight (AM1.5G) offers 3.3 mA/cm² above the band gap of 2.77 eV, of which a film 500 nm thick on a mirror, with no reflection at its front, absorbs 1.8 by direct transitions. With only the radiative loss of a perfect absorber with that gap, a film's efficiency would be 4.1%."]}, "run_times": {"this_property": ["HSE06 single point with band energies (20 atoms, 24 k-points, bands at 7 k-points): 44 s on 32 vCPUs (Intel Xeon).", "r²SCAN+rVV10 single point with independent-particle optics (20 atoms, 40 k-points, 159 bands, k·p interpolation between the k-points): 85 s on 16 vCPUs (Intel Xeon).", "r²SCAN+rVV10 single point with independent-particle optics (20 atoms, 40 k-points, 1 k-point for the optics, 34 empty bands): 29 s on 16 vCPUs (Intel Xeon).", "Together these used 54 vCPU-minutes."]}}